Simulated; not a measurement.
{"formula": "CaLa2Au6", "space_group": "P6/mmm", "property": "orbital make-up of the electronic states", "method": {"name": "r²SCAN, with Löwdin's projections of the states", "program": "our DFT code", "known_error": "In our tests on 61 crystals, our DFT code and VASP agreed within 0.05 eV on a centre and 1 point on a share nine times in ten, but another choice of orbitals often changes a share by 10 to 60% of itself, and typically moves a centre by 0.1 eV, or by 0.3 for an early metal's d and 0.7 for a metal's p."}, "notes": ["Our DFT code projects the states on free atoms' orbitals, made orthogonal by Löwdin's method, and our own script averages over energy, so counts and shares are approximate.", "A shell's centre is the mean energy of the middle 80% of its filled states, over all its element's atoms, and its marks are the means around their 10% and 90% points. Its count includes its share of the bonds, so a formally empty shell has one too.", "Energies are from the Fermi level, and states are counted down to −12 eV, or −17 for La 5d. A shell may have gaps between its marks, so its centre is a mean and needn't be a level. Weight in a distant band can pull a mark far out, and the centre too.", "Densities of states are of both spins, and are converged to about 5%, except beside narrow peaks and in dips. Those at the Fermi level are averaged over about 0.1 eV, so beside a steep edge they take in its tail.", "The empty d shell of Ca is projected on for the shares, and not for the counts.", "The d shells of Ca and La are wide enough to take in part of the neighbours' states, so their weight in the filled states and at the Fermi level can be too high.", "The f shell of La is empty in the free atom, so its count is mixed in from other states, and its weight in the filled states and at the Fermi level depends much on the projection.", "These states are calculated without spin–orbit coupling, which would split Au 5d."], "caution": "Some of these results are doubtful; see the notes after them.", "values": {"filled_shells": {"La 5d": {"electrons_per_atom": 2.2, "centre_eV": -2.87, "lower_mark_eV": -6.1, "upper_mark_eV": -0.2}, "La 4f": {"electrons_per_atom": 0.2, "centre_eV": -2.37, "lower_mark_eV": -5.6, "upper_mark_eV": -0.1}, "Au 5d": {"electrons_per_atom": 9.7, "centre_eV": -4.64, "lower_mark_eV": -6.0, "upper_mark_eV": -3.2}}, "states_at_the_fermi_level_per_eV_per_atom": 0.69, "mean_states_per_eV_per_atom_in_ranges_from_the_fermi_level": {"−1.5 to 0 eV": 0.33, "−0.3 to 0 eV": 0.59, "0 to 0.3 eV": 0.64, "0 to 1.5 eV": 0.74}, "shares_at_the_fermi_level_percent": {"La 5d": 40, "Ca 3d": 7, "Au 5d": 6, "La 4f": 5, "the rest": 41}, "states_at_the_fermi_level_per_eV_per_atom_of_its_element": {"Ca 3d": 0.43, "La 5d": 1.26, "La 4f": 0.17, "Au 5d": 0.065}}, "structure": {"cell": {"a": 8.214, "c": 3.673}, "sites": [["Ca", "1a", 0, 0, 0], ["La", "2c", "1/3", "2/3", 0], ["Au", "6k", 0.3316, 0, 0.5]], "relaxed_in": "r²SCAN", "starting_structure": "a calculated one from the Alexandria database"}, "ground_state": {"method": "r²SCAN", "program": "our DFT code", "energy_above_hull_meV_per_atom": 13, "magnetic_order": "none"}, "notes_on_the_results": {"notes": ["Within 1.5 eV of the Fermi level the density of states, per eV and atom and averaged over about 0.1 eV, is highest (0.96) at +1.25 eV. Within 1.5 eV of the Fermi level it is lowest (0.19) at −1.25 eV.", "The rest of the states lies in shells that aren't named, such as most elements' outer s, or in no orbital, as between the atoms. At the Fermi level it is so large that the named shells are a poor description. Most metals' empty p shells aren't projected on, so their neighbours' counts and shares take in part of that weight."]}, "run_times": {"this_property": ["Our DFT code, r²SCAN single point with density of states, 2 runs (9 atoms, 250 k-points, 1,458-point k-mesh for the density of states): 15 to 16 s each on 16 vCPUs (AMD EPYC).", "Of these, the runs added for the analysis of the shells (methods run: r²SCAN) used 4.3 vCPU-minutes.", "Of these, the runs added for the analysis of the Fermi level (methods run: r²SCAN) used 4.0 vCPU-minutes.", "A calculation may also rest on runs that weren't added for it."]}}